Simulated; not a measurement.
{"formula": "LaPtCu2", "space_group": "R3m", "property": "orbital make-up of the electronic states", "method": {"name": "r²SCAN, with Löwdin's projections of the states", "program": "our DFT code", "known_error": "In our tests on 61 crystals, our DFT code and VASP agreed within 0.05 eV on a centre and 1 point on a share nine times in ten, but another choice of orbitals often changes a share by 10 to 60% of itself, and typically moves a centre by 0.1 eV, or by 0.3 for an early metal's d and 0.7 for a metal's p."}, "notes": ["Our DFT code projects the states on free atoms' orbitals, made orthogonal by Löwdin's method, and our own script averages over energy, so counts and shares are approximate.", "A shell's centre is the mean energy of the middle 80% of its filled states, over all its element's atoms, and its marks are the means around their 10% and 90% points. Its count includes its share of the bonds, so a formally empty shell has one too.", "Energies are from the Fermi level, and states are counted down to −12 eV, or −17 for La 5d. A shell may have gaps between its marks, so its centre is a mean and needn't be a level. Weight in a distant band can pull a mark far out, and the centre too.", "Densities of states are of both spins, and are converged to about 5%, except beside narrow peaks and in dips. Those at the Fermi level are averaged over about 0.1 eV, so beside a steep edge they take in its tail.", "The rest of the states lies in shells that aren't named, such as most elements' outer s, or in no orbital, as between the atoms. Most metals' empty p shells aren't projected on, so their neighbours' counts and shares take in part of that weight.", "The d shell of La is wide enough to take in part of the neighbours' states, so its weight in the filled states and at the Fermi level can be too high.", "The f shell of La is empty in the free atom, so its count is mixed in from other states, and its weight in the filled states and at the Fermi level depends much on the projection.", "These states are calculated without spin–orbit coupling, which would split Pt 5d."], "values": {"filled_shells": {"La 5d": {"electrons_per_atom": 2.2, "centre_eV": -2.65, "lower_mark_eV": -5.4, "upper_mark_eV": -0.4}, "La 4f": {"electrons_per_atom": 0.2, "centre_eV": -2.36, "lower_mark_eV": -4.5, "upper_mark_eV": -0.3}, "Pt 5d": {"electrons_per_atom": 9.1, "centre_eV": -3.41, "lower_mark_eV": -4.9, "upper_mark_eV": -1.6}, "Cu 3d": {"electrons_per_atom": 9.7, "centre_eV": -2.9, "lower_mark_eV": -4.3, "upper_mark_eV": -1.8}}, "states_at_the_fermi_level_per_eV_per_atom": 0.39, "mean_states_per_eV_per_atom_in_ranges_from_the_fermi_level": {"−1.5 to 0 eV": 0.57, "−0.3 to 0 eV": 0.46, "0 to 0.3 eV": 0.38, "0 to 1.5 eV": 0.67}, "shares_at_the_fermi_level_percent": {"La 5d": 36, "Cu 3d": 13, "Pt 5d": 12, "La 4f": 4, "the rest": 35}, "states_at_the_fermi_level_per_eV_per_atom_of_its_element": {"La 5d": 0.57, "La 4f": 0.061, "Pt 5d": 0.18, "Cu 3d": 0.1}}, "structure": {"cell": {"a": 4.267, "c": 14.817}, "sites": [["La", "3a", 0, 0, 0], ["Pt", "3a", 0, 0, 0.2078], ["Cu", "3a", 0, 0, 0.4965], ["Cu", "3a", 0, 0, 0.802]], "relaxed_in": "r²SCAN", "starting_structure": "a calculated one from the Alexandria database"}, "ground_state": {"method": "r²SCAN", "program": "our DFT code", "energy_above_hull_meV_per_atom": 95, "magnetic_order": "none"}, "notes_on_the_results": {"notes": ["Within 1.5 eV of the Fermi level the density of states, per eV and atom and averaged over about 0.1 eV, is highest (1.08) at +1.35 eV. Within 1.5 eV of the Fermi level it is lowest (0.35) at −0.40 eV."]}, "run_times": {"this_property": ["Our DFT code, r²SCAN single point with density of states (4 atoms, 10×10×10 k-mesh, 18×18×18 k-mesh for the density of states): 83 s on 4 vCPUs (AMD EPYC)."]}}